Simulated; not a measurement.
{"formula": "CdF2", "space_group": "Fm-3m", "property": "relaxed structure and ground state", "method": {"name": "vdW-DF-cx", "program": "VASP 6.6.1", "in_general": "The crystal is relaxed with density functional theory in VASP, a plane-wave PAW code, using vdW-DF-cx, a nonlocal van der Waals functional, with spin. DFT starts from a learned potential's guess (PET-MAD or PET-OMat) where that lies near the starting structure, and from the starting structure too where the guess goes far. A few collinear magnetic orders are tried wherever a moment survives, and the relaxation keeps the starting symmetry unless such an order lowers it. All this is at 0 K, for perfectly ordered crystals, without zero-point energy, spin–orbit coupling or a Hubbard U. VASP gives the energies, forces and stresses, and our own optimiser moves the atoms and the cell, with the stress corrected for the finite cutoff."}, "values": {"volume_Å3_per_atom": 13.13, "density_g_per_cm3": 6.34, "formation_energy_eV_per_atom": -2.216, "band_gap_eV": 3.03, "least_direct_gap_eV": 3.52, "magnetic_order": "none"}, "structure": {"cell": {"a": 5.401}, "sites": [["Cd", "4a", 0, 0, 0], ["F", "8c", 0.25, 0.25, 0.25]], "relaxed_in": "vdW-DF-cx", "starting_structure": "a measured one from the Crystallography Open Database", "before_relaxation": {"space_group": "Fm-3m", "cell": {"a": 5.388}, "sites": [["Cd", "4a", 0, 0, 0], ["F", "8c", 0.25, 0.25, 0.25]]}}, "measured": ["Measured at an unlisted temperature: a = 5.388 Å (Wyckoff, Crystal Structures, volume 1, 1963; COD 9009006). The relaxed volume is 0.7% larger."], "notes_on_the_results": {"notes": ["Relaxed CdF₂: space group Fm-3m, 3 atoms in the primitive cell, 13.13 Å³ per atom, 6.34 g/cm³", "Neighbours: Cd has 8 F at 2.34 Å [CdF₈ cube]. F has 4 Cd at 2.34 Å. The shortest Cd–Cd distance is 3.82 Å.", "Formation energy: −2.216 eV per atom, from hcp Cd (space group P6_3/mmc) and F₂ molecules.", "Magnetism: no moments survive from a start with parallel spins.", "Band gap (vdW-DF-cx): 3.03 eV, indirect, from W to Γ. The least direct gap is 3.52 eV, at Γ."]}, "run_times": {"this_calculation": ["VASP, vdW-DF-cx single point, 2 runs (3 atoms): 14 s (5×5×5 k-mesh, spin-polarised, light settings) and 15 s (8×8×8 k-mesh) on 16 vCPUs (AMD EPYC).", "The learned potential PET-OMat, finite-difference Hessian to precondition DFT's relaxation (3 atoms): 9 s on 4 vCPUs (AMD EPYC).", "VASP, vdW-DF-cx relaxation (3 atoms, 5×5×5 k-mesh, 3 steps): 23 s on 16 vCPUs (Intel Xeon).", "VASP, vdW-DF-cx single point with band energies (3 atoms, 6×6×6 k-mesh, bands at 83 k-points): 29 s on 16 vCPUs (Intel Xeon).", "Together these used 22 vCPU-minutes."]}}